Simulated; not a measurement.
{"series": "The ions of MoHClₙ, in the gas", "what_changes": "the number of Cl ligands, n", "about": "These values are gathered from the members' own records, and the series may have further members that aren't given here. A pair of members is compared in the methods that have both. The methods disagree on it if two put it in opposite orders, each by more than any stated margin, and it's otherwise too close to tell if one is within that margin. Signs are counted likewise. A percentage is null where the mean size is within the margin. Agreement between methods doesn't show that they're right.", "quantities": [{"quantity": "the vertical ionisation energy, in eV", "methods_and_checks": ["Single points in PySCF, in a triple-zeta basis with diffuse functions (quadruple zeta for CCSD(T)), on ωB97X-D3(BJ) structures, with a shared spin–orbit shift and, unless the value is vertical, zero-point energy. A member may never have been made. The check that follows covers only the members that are marked as within it. On 24 measured vertical ionisation energies of transition metals' compounds (d⁰ and d¹⁰ halides and oxides, metallocenes and two carbonyls), ωB97M-V is off by a mean of 0.22 eV (2.3%), which passes the limit of 5% that was set beforehand, as do its trends."], "members": [{"member": "MoH", "ωB97M-V": 7.49, "PBE0-D3(BJ)": 7.72, "r²SCAN-D4": 7.92, "B2GP-PLYP-D3(BJ)": 7.57, "CCSD(T)": 7.65}, {"member": "MoHCl", "ωB97M-V": 8.57, "PBE0-D3(BJ)": 8.66, "r²SCAN-D4": 8.73, "B2GP-PLYP-D3(BJ)": 8.61, "CCSD(T)": 8.67}, {"member": "MoHCl2", "ωB97M-V": 9.07, "PBE0-D3(BJ)": 8.99, "r²SCAN-D4": 8.8, "B2GP-PLYP-D3(BJ)": 8.88, "CCSD(T)": 8.92}, {"member": "MoHCl3", "ωB97M-V": 9.21, "PBE0-D3(BJ)": 9.09, "r²SCAN-D4": 8.86, "B2GP-PLYP-D3(BJ)": 8.89, "CCSD(T)": 9.01}, {"member": "MoHCl4", "ωB97M-V": 9.04, "PBE0-D3(BJ)": 8.83, "r²SCAN-D4": 8.53, "B2GP-PLYP-D3(BJ)": 8.51, "CCSD(T)": 8.73}], "agreement": {"margin": 0.05, "all methods": {"on_each_member's_sign": {"agree": 5, "disagree": 0}, "on_each_pair's_order": {"agree": 7, "disagree": 1, "too_close_to_tell": 2}}, "PBE0-D3(BJ) against ωB97M-V": {"on_each_member's_sign": {"agree": 5, "disagree": 0}, "on_each_pair's_order": {"agree": 9, "disagree": 0, "too_close_to_tell": 1}, "mean_difference": -0.018, "mean_absolute_difference_as_percent_of_the_mean_size": 1.7, "mean_absolute_difference_in_changes_between_members_as_percent_of_their_mean_size": 27.7}, "r²SCAN-D4 against ωB97M-V": {"on_each_member's_sign": {"agree": 5, "disagree": 0}, "on_each_pair's_order": {"agree": 8, "disagree": 1, "too_close_to_tell": 1}, "mean_difference": -0.108, "mean_absolute_difference_as_percent_of_the_mean_size": 4.0, "mean_absolute_difference_in_changes_between_members_as_percent_of_their_mean_size": 60.7}, "B2GP-PLYP-D3(BJ) against ωB97M-V": {"on_each_member's_sign": {"agree": 5, "disagree": 0}, "on_each_pair's_order": {"agree": 7, "disagree": 1, "too_close_to_tell": 2}, "mean_difference": -0.184, "mean_absolute_difference_as_percent_of_the_mean_size": 2.7, "mean_absolute_difference_in_changes_between_members_as_percent_of_their_mean_size": 40.1}, "CCSD(T) against ωB97M-V": {"on_each_member's_sign": {"agree": 5, "disagree": 0}, "on_each_pair's_order": {"agree": 9, "disagree": 0, "too_close_to_tell": 1}, "mean_difference": -0.08, "mean_absolute_difference_as_percent_of_the_mean_size": 2.1, "mean_absolute_difference_in_changes_between_members_as_percent_of_their_mean_size": 31.5}}}, {"quantity": "the adiabatic ionisation energy, in eV", "methods_and_checks": ["Single points in PySCF, in a triple-zeta basis with diffuse functions (quadruple zeta for CCSD(T)), on ωB97X-D3(BJ) structures, with a shared spin–orbit shift and, unless the value is vertical, zero-point energy. A member may never have been made. Each ion has the lowest form that any start reached. Other isomers weren't searched for, and may lie lower. The check that follows covers only the members that are marked as within it. On 23 measured adiabatic ionisation energies of transition metals' compounds (small oxides, carbonyls, Cp compounds and three monofluorides), ωB97M-V is off by a mean of 0.22 eV (2.9%), which passes the limit of 5% that was set beforehand, as do its trends."], "members": [{"member": "MoH", "ωB97M-V": 7.48, "PBE0-D3(BJ)": 7.71, "r²SCAN-D4": 7.92, "B2GP-PLYP-D3(BJ)": 7.56, "CCSD(T)": 7.65}, {"member": "MoHCl", "note": "MoHCl⁺ has 1 stretched or broken Mo–H bond (3.12 Å) and 1 new Cl–H contact at a bonding distance (1.29 Å). So this value isn't comparable with an intact ion's.", "ωB97M-V": 8.05, "PBE0-D3(BJ)": 8.11, "r²SCAN-D4": 8.33, "B2GP-PLYP-D3(BJ)": 8.09, "CCSD(T)": 8.09}, {"member": "MoHCl2", "ωB97M-V": 8.84, "PBE0-D3(BJ)": 8.77, "r²SCAN-D4": 8.65, "B2GP-PLYP-D3(BJ)": 8.67, "CCSD(T)": 8.73}, {"member": "MoHCl3", "ωB97M-V": 9.02, "PBE0-D3(BJ)": 8.91, "r²SCAN-D4": 8.75, "B2GP-PLYP-D3(BJ)": 8.75, "CCSD(T)": 8.88}, {"member": "MoHCl4", "note": "MoHCl4⁺ has 1 stretched or broken Mo–H bond (2.94 Å) and 1 new Cl–H contact at a bonding distance (1.29 Å). So this value isn't comparable with an intact ion's.", "ωB97M-V": 8.07, "PBE0-D3(BJ)": 8.14, "r²SCAN-D4": 8.28, "B2GP-PLYP-D3(BJ)": 8.22, "CCSD(T)": 8.23}], "agreement": {"margin": 0.05, "all methods": {"on_each_member's_sign": {"agree": 5, "disagree": 0}, "on_each_pair's_order": {"agree": 9, "disagree": 0, "too_close_to_tell": 1}}, "PBE0-D3(BJ) against ωB97M-V": {"on_each_member's_sign": {"agree": 5, "disagree": 0}, "on_each_pair's_order": {"agree": 9, "disagree": 0, "too_close_to_tell": 1}, "mean_difference": 0.036, "mean_absolute_difference_as_percent_of_the_mean_size": 1.3, "mean_absolute_difference_in_changes_between_members_as_percent_of_their_mean_size": 21.2}, "r²SCAN-D4 against ωB97M-V": {"on_each_member's_sign": {"agree": 5, "disagree": 0}, "on_each_pair's_order": {"agree": 9, "disagree": 0, "too_close_to_tell": 1}, "mean_difference": 0.094, "mean_absolute_difference_as_percent_of_the_mean_size": 3.4, "mean_absolute_difference_in_changes_between_members_as_percent_of_their_mean_size": 48.8}, "B2GP-PLYP-D3(BJ) against ωB97M-V": {"on_each_member's_sign": {"agree": 5, "disagree": 0}, "on_each_pair's_order": {"agree": 9, "disagree": 0, "too_close_to_tell": 1}, "mean_difference": -0.034, "mean_absolute_difference_as_percent_of_the_mean_size": 1.7, "mean_absolute_difference_in_changes_between_members_as_percent_of_their_mean_size": 28.2}, "CCSD(T) against ωB97M-V": {"on_each_member's_sign": {"agree": 5, "disagree": 0}, "on_each_pair's_order": {"agree": 9, "disagree": 0, "too_close_to_tell": 1}, "mean_difference": 0.024, "mean_absolute_difference_as_percent_of_the_mean_size": 1.5, "mean_absolute_difference_in_changes_between_members_as_percent_of_their_mean_size": 23.0}}}, {"quantity": "the adiabatic electron affinity, in eV", "methods_and_checks": ["Single points in PySCF, in a triple-zeta basis with diffuse functions (quadruple zeta for CCSD(T)), on ωB97X-D3(BJ) structures, with a shared spin–orbit shift and, unless the value is vertical, zero-point energy. A member may never have been made. Each ion has the lowest form that any start reached. Other isomers weren't searched for, and may lie lower. The check that follows covers only the members that are marked as within it. On 36 measured adiabatic electron affinities of transition metals' compounds (mostly oxides and carbonyls, with only two halides), ωB97M-V is off by a mean of 0.20 eV (9.8%), which passes the limit of 12% that was set beforehand, as do its trends."], "members": [{"member": "MoH", "note": "The methods disagree on the spin of MoH⁻: the septet is lower in PBE0-D3(BJ) and r²SCAN-D4, by up to 0.05 eV. The relaxed MoH⁻ is taken as the quintet in every method. In the reference determinant of CCSD(T), MoH⁻ is a mixture of spins (⟨S²⟩ is 6.57, against 6.00 for a pure quintet), which makes CCSD(T) and B2GP-PLYP-D3(BJ) less sure.", "ωB97M-V": 0.53, "PBE0-D3(BJ)": 0.35, "r²SCAN-D4": 0.36, "B2GP-PLYP-D3(BJ)": 0.41, "CCSD(T)": 0.57}, {"member": "MoHCl", "ωB97M-V": 1.75, "PBE0-D3(BJ)": 1.77, "r²SCAN-D4": 1.75, "B2GP-PLYP-D3(BJ)": 1.74, "CCSD(T)": 1.86}, {"member": "MoHCl2", "ωB97M-V": 2.46, "PBE0-D3(BJ)": 2.4, "r²SCAN-D4": 2.33, "B2GP-PLYP-D3(BJ)": 2.39, "CCSD(T)": 2.49}, {"member": "MoHCl3", "ωB97M-V": 2.57, "PBE0-D3(BJ)": 2.41, "r²SCAN-D4": 2.28, "B2GP-PLYP-D3(BJ)": 2.37, "CCSD(T)": 2.49}, {"member": "MoHCl4", "ωB97M-V": 3.69, "PBE0-D3(BJ)": 3.44, "r²SCAN-D4": 3.29, "B2GP-PLYP-D3(BJ)": 3.39, "CCSD(T)": 3.55}], "agreement": {"margin": 0.05, "all methods": {"on_each_member's_sign": {"agree": 5, "disagree": 0}, "on_each_pair's_order": {"agree": 9, "disagree": 0, "too_close_to_tell": 1}}, "PBE0-D3(BJ) against ωB97M-V": {"on_each_member's_sign": {"agree": 5, "disagree": 0}, "on_each_pair's_order": {"agree": 9, "disagree": 0, "too_close_to_tell": 1}, "mean_difference": -0.126, "mean_absolute_difference_as_percent_of_the_mean_size": 6.1, "mean_absolute_difference_in_changes_between_members_as_percent_of_their_mean_size": 9.2}, "r²SCAN-D4 against ωB97M-V": {"on_each_member's_sign": {"agree": 5, "disagree": 0}, "on_each_pair's_order": {"agree": 9, "disagree": 0, "too_close_to_tell": 1}, "mean_difference": -0.198, "mean_absolute_difference_as_percent_of_the_mean_size": 9.0, "mean_absolute_difference_in_changes_between_members_as_percent_of_their_mean_size": 13.4}, "B2GP-PLYP-D3(BJ) against ωB97M-V": {"on_each_member's_sign": {"agree": 5, "disagree": 0}, "on_each_pair's_order": {"agree": 9, "disagree": 0, "too_close_to_tell": 1}, "mean_difference": -0.14, "mean_absolute_difference_as_percent_of_the_mean_size": 6.4, "mean_absolute_difference_in_changes_between_members_as_percent_of_their_mean_size": 9.9}, "CCSD(T) against ωB97M-V": {"on_each_member's_sign": {"agree": 5, "disagree": 0}, "on_each_pair's_order": {"agree": 9, "disagree": 0, "too_close_to_tell": 1}, "mean_difference": -0.008, "mean_absolute_difference_as_percent_of_the_mean_size": 3.6, "mean_absolute_difference_in_changes_between_members_as_percent_of_their_mean_size": 8.7}}}, {"quantity": "the peak of the total cross section for ionisation by electrons, in Å²", "methods_and_checks": ["The binary-encounter-Bethe (BEB) model, on PySCF's Hartree–Fock orbitals with its threshold moved to DFT's ionisation energy, or on G₀W₀'s levels from ωB97X-D3(BJ). Both have core potentials beyond Ne. On 1 measured peak cross section of a transition metal's compound, BEB on Hartree–Fock's levels is off by 0.30 Å² (2.0%), but that is too few to judge."], "members": [{"member": "MoH", "BEB on Hartree–Fock's levels": 6.71, "BEB on G₀W₀'s levels": 7.72}, {"member": "MoHCl", "BEB on Hartree–Fock's levels": 9.05, "BEB on G₀W₀'s levels": 10.4}, {"member": "MoHCl2", "BEB on Hartree–Fock's levels": 11.0, "BEB on G₀W₀'s levels": 12.7}, {"member": "MoHCl3", "BEB on Hartree–Fock's levels": 13.6, "BEB on G₀W₀'s levels": 15.6}, {"member": "MoHCl4", "BEB on Hartree–Fock's levels": 16.1, "BEB on G₀W₀'s levels": 18.9}], "agreement": {"BEB on G₀W₀'s levels against BEB on Hartree–Fock's levels": {"on_each_member's_sign": {"agree": 5, "disagree": 0}, "on_each_pair's_order": {"agree": 10, "disagree": 0}, "mean_difference": 1.77, "mean_absolute_difference_as_percent_of_the_mean_size": 15.7, "mean_absolute_difference_in_changes_between_members_as_percent_of_their_mean_size": 18.1}}}, {"quantity": "the mean static electronic polarisability, in Å³", "methods_and_checks": ["ωB97M-V without its VV10 term, in PySCF, with all electrons in x2c-TZVPPall and diffuse functions. The polarisability is the electronic part alone, from the dipole in small static fields. The check that follows covers only the members that are marked as within it. On 16 measured polarisabilities (of hydrides, halides, three metallocenes and OsO4), ωB97M-V is off by a mean of 0.31 Å³ (3.6%), which passes the limit of 6% that was set beforehand, as do its trends."], "members": [{"member": "MoH", "ωB97M-V": 10.1}, {"member": "MoHCl", "ωB97M-V": 9.4}, {"member": "MoHCl2", "ωB97M-V": 10.8}, {"member": "MoHCl3", "ωB97M-V": 12.8}, {"member": "MoHCl4", "ωB97M-V": 16.2}]}]}